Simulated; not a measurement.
{"formula": "Ba3Ga2Al3", "space_group": "P6_3/mmc", "property": "surface energy and work function", "of": {"face": "(1 0 -1 1)", "terminations": ["Al, with Ba at 0.14 Å beneath it as cut", "Ba, with Ga at 0.34 Å beneath it as cut"]}, "method": {"name": "r²SCAN on a slab", "program": "dft", "known_error": "In our r²SCAN tests, work functions were 0.2 eV too low on average and up to 0.7 (37 faces of 16 crystals), and five elements' mean surface energies within 21% of measurement; compounds' are untested."}, "notes": ["The surface stress is rough: in our test on one face of a metal, it went from 0.8 to 1.9 N/m with the mesh and the thickness.", "The slab's two sides differ, so its energy and stress are their means, and any pair of numbers is in the order of the terminations.", "The slab is bare and stoichiometric. A learned potential (PET-OMat) chose its cut and starting positions, from which r²SCAN relaxed it, with its middle held. A reconstruction may have been missed, and no other thickness was tried."], "values": {"mean_surface_energy_J_per_m2": 0.64, "work_function_eV": [2.06, 2.54], "mean_tensile_surface_stress_averaged_over_directions_N_per_m": 0.2, "outer_atoms_move_out_from_slab_middle_A": [{"Al": -0.74}, {"Ba": 0.12}]}, "structure": {"cell": {"a": 5.917, "c": 14.858}, "sites": [["Ba", "2a", 0, 0, 0], ["Ba", "4f", "1/3", "2/3", 0.1228], ["Ga", "4f", "1/3", "2/3", 0.6133], ["Al", "6h", 0.839, 0.678, 0.25]], "relaxed_in": "r²SCAN", "starting_structure": "a calculated one from the Materials Project", "slab": {"atoms": 48, "thickness_A": 14.5, "surface_cell": {"a": 5.92, "b": 15.99, "gamma": 79.3}}}, "ground_state": {"method": "r²SCAN", "program": "dft", "energy_above_hull_meV_per_atom": 0, "magnetic_order": "none"}, "notes_on_the_results": {"notes": ["The cut breaks 14.0 Ba–Al (3.51 to 4.06 Å), 11.8 Ba–Ga (3.42 to 3.81 Å), 7.5 Ba–Ba (3.78 to 3.87 Å), 4.3 Al–Al (2.86 to 3.06 Å) and 2.2 Ga–Al (2.69 Å) bonds per nm², for the two new faces together.", "Another cut of this face gives 0.65 J/m², as the mean of its two sides.", "Another cut of this face gives 0.73 J/m²."]}, "run_times": {"this_property": ["The learned potential PET-OMat, first guess at the structure, which DFT may not use (16 atoms): 10 s on 4 vCPUs (AMD EPYC).", "The learned potential PET-OMat, screening and relaxations of candidate slabs, 3 runs (at most 112 atoms): from 55 s to 4.4 min (both of those: 1 face) on 16 vCPUs, summing to 8.7 min.", "r²SCAN relaxation in a fixed cell, 6 runs (cell with vacuum): from 45 s (32 atoms, 21 k-points, 5 steps) to 7.1 min (96 atoms, 12 k-points, 6 steps) on 16 vCPUs (AMD EPYC), summing to 16 min.", "r²SCAN single point, 10 runs: from 35 s (32 atoms, 60 k-points, cell with vacuum) to 5.5 min (96 atoms, 20 k-points, cell with vacuum) on 16 vCPUs (AMD EPYC), summing to 17 min.", "Together these used 11 vCPU-hours.", "These runs were for 6 cuts of its faces together."]}}